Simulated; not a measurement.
{"formula": "Y6PtS5", "space_group": "C2/m", "property": "plasma frequency and Fermi velocity", "method": {"name": "r²SCAN", "program": "The DFT code and BoltzTraP2 26.3.1", "known_error": "In our tests on 28 metals, its plasma frequencies missed the measured ones by 13% in the median and were mostly too high, most of all in the magnets Fe and FeSn, at 1.7 and 2.6 times the measured."}, "notes": ["BoltzTraP2 interpolated the bands from 1810 irreducible k-points. The sums over the Fermi surface are at 300 K, without spin–orbit coupling. The plasma frequency is Drude's, unscreened. All electrons are taken to have one mean free path λ, which isn't calculated. Correlations that make electrons heavier are left out."], "values": {"plasma_frequency_eV": 1.94, "rms_fermi_velocity_1e5_m_per_s": 3.46, "resistivity_times_mean_free_path_1e-16_ohm_m2": 47.4, "lowest_plasma_frequency_eV": 1.78, "highest_plasma_frequency_eV": 2.1, "resistivity_times_mean_free_path_along_best_axis_1e-16_ohm_m2": 40.9, "resistivity_times_mean_free_path_along_worst_axis_1e-16_ohm_m2": 54.5}, "structure": {"cell": {"a": 6.864, "b": 11.88, "c": 6.836, "beta": 109.67}, "sites": [["Y", "4i", 0.2482, 0, 0.7504], ["Y", "8j", 0.2469, 0.1659, 0.2463], ["Pt", "2a", 0, 0, 0], ["S", "2d", 0, 0.5, 0.5], ["S", "4g", 0, 0.3342, 0], ["S", "4h", 0, 0.1712, 0.5]], "relaxed_in": "r²SCAN", "starting_structure": "a calculated one from the Alexandria database"}, "ground_state": {"method": "r²SCAN", "program": "dft", "energy_above_hull_meV_per_atom": 0, "magnetic_order": "none"}, "notes_on_the_results": {"notes": ["The plasma frequency is 2.10 eV along [101], 1.94 along [10−1] and 1.78 along b, with a root mean square of 1.94. On their own k-mesh, these sums have 0.26 states per eV and atom at the Fermi level.", "The resistivity times λ is 40.9 × 10⁻¹⁶ Ω m² at 3° from [101], 48.8 at 3° from [10−1] and 54.5 along b, with a harmonic mean of 47.4."]}, "run_times": {"this_property": ["r²SCAN single point with band energies, 7 runs (12 atoms, 192 k-points): from 13 s (bands at 94 k-points) to 60 s (bands at 1,810 k-points) on 16 vCPUs (AMD EPYC), summing to 3.1 min.", "BoltzTraP2, band interpolation and Boltzmann transport, 4 runs (12 atoms): from 2 s (5 bands, 94 irreducible k-points) to 13 s (6 bands, 1,810 irreducible k-points) on 4 vCPUs (Intel Xeon), summing to 21 s.", "Together these used 51 vCPU-minutes."]}}